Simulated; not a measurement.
{"formula": "CaPdSi2", "space_group": "Immm", "property": "plasma frequency and Fermi velocity", "method": {"name": "r²SCAN", "program": "The DFT code and BoltzTraP2 26.3.1", "known_error": "In our tests on 28 metals, its plasma frequencies missed the measured ones by 13% in the median and were mostly too high, most of all in the magnets Fe and FeSn, at 1.7 and 2.6 times the measured."}, "notes": ["BoltzTraP2 interpolated the bands from 359 irreducible k-points. The sums over the Fermi surface are at 300 K, without spin–orbit coupling. The plasma frequency is Drude's, unscreened. All electrons are taken to have one mean free path λ, which isn't calculated. Correlations that make electrons heavier are left out."], "caution": "The crystal's structure or ground state is in some doubt; see the notes after the results.", "structure": {"cell": {"a": 4.334, "b": 8.677, "c": 15.575}, "sites": [["Ca", "4g", 0, 0.244, 0], ["Ca", "4i", 0, 0, 0.2025], ["Pd", "8l", 0, 0.2494, 0.3496], ["Si", "4i", 0, 0, 0.4209], ["Si", "4j", 0.5, 0, 0.0733], ["Si", "8l", 0, 0.3574, 0.1916]], "relaxed_in": "r²SCAN", "starting_structure": "a guess, made by putting other elements into a known structure and scaling its cell"}, "values": {"plasma_frequency_eV": 3.49, "rms_fermi_velocity_1e5_m_per_s": 5.26, "resistivity_times_mean_free_path_1e-16_ohm_m2": 23.3, "lowest_plasma_frequency_eV": 2.1, "highest_plasma_frequency_eV": 4.93, "resistivity_times_mean_free_path_along_best_axis_1e-16_ohm_m2": 12.5, "resistivity_times_mean_free_path_along_worst_axis_1e-16_ohm_m2": 49.7}, "ground_state": {"method": "r²SCAN", "program": "dft", "energy_above_hull_meV_per_atom": 84, "magnetic_order": "none"}, "notes_on_the_results": {"notes": ["The plasma frequency is 4.93 eV along a, 2.81 along c and 2.10 along b, with a root mean square of 3.49. On their own k-mesh, these sums have 0.31 states per eV and atom at the Fermi level.", "The resistivity times λ is 12.5 × 10⁻¹⁶ Ω m² along a, 34.8 along c and 49.7 along b, with a harmonic mean of 23.3.", "The remaining notes are on the crystal's structure and ground state.", "Another structure of this formula, one from OQMD in space group Cmcm, lies 41 meV per atom below the crystal."]}, "run_times": {"this_property": ["r²SCAN single point with band energies, 5 runs (16 atoms, 192 k-points): from 13 s (bands at 60 k-points) to 29 s (bands at 320 k-points) on 16 vCPUs (AMD EPYC), summing to 1.8 min.", "BoltzTraP2, band interpolation and Boltzmann transport, 3 runs (16 atoms, 8 bands): from 5 s (60 irreducible k-points) to 7 s (359 irreducible k-points) on 4 vCPUs (AMD EPYC), summing to 18 s.", "Together these used 30 vCPU-minutes."]}}